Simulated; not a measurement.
{"formula": "NaTl2In3Cl6", "space_group": "C2/m", "property": "band gap", "method": {"name": "HSE06, without phonons or spin–orbit coupling, but for the values that name the coupling", "program": "dft", "known_error": "In our tests on 150 semiconductors to which it gave 1 to 4 eV, HSE06 missed the measured gap by 0.3 eV on average, and was up to about 1 eV too narrow in ionic ones."}, "notes": ["The change that spin–orbit coupling makes to the gap is from HSE06 made self-consistent with it.", "In our tests on five halides of Tl or Pb, HSE06's gap with the coupling was 0.4 to 1.0 eV narrower than the measured one.", "Coordinates of k are in the reciprocal axes of the conventional cell."], "structure": {"cell": {"a": 7.983, "b": 11.653, "c": 7.527, "beta": 103.17}, "sites": [["Na", "2a", 0, 0, 0], ["Tl", "4g", 0, 0.3499, 0], ["In", "2d", 0, 0.5, 0.5], ["In", "4h", 0, 0.1911, 0.5], ["Cl", "4i", 0.1919, 0, 0.6978], ["Cl", "8j", 0.2034, 0.1574, 0.2079]], "relaxed_in": "r²SCAN+rVV10", "starting_structure": "a calculated one from the Alexandria database"}, "values": {"band_gap_eV": 2.07, "gap_type": "indirect", "valence_top_at": "zone-boundary point k = (0.5, 0.5, −0.5)", "conduction_bottom_at": "Γ", "least_direct_gap_eV": 2.33, "least_direct_gap_at": "zone-boundary point k = (0.5, 0.5, −0.5)", "band_gap_with_spin_orbit_eV": 1.98, "least_direct_gap_with_spin_orbit_eV": 2.24}, "ground_state": {"method": "r²SCAN+rVV10", "program": "dft", "energy_above_hull_meV_per_atom": 67, "band_gap_eV": 1.67, "band_gap_with_spin_orbit_eV": 1.59, "magnetic_order": "none"}, "run_times": {"this_property": ["HSE06 single point with band energies, 2 runs (12 atoms): 9 s (12 k-points, bands at 1 k-point) and 38 s (30 k-points, bands at 4 k-points) on 16 vCPUs (Intel Xeon).", "HSE06+SOC single point with band energies (12 atoms, 12 k-points, bands at 1 k-point): 58 s on 16 vCPUs (AMD EPYC).", "Together these used 28 vCPU-minutes."]}}